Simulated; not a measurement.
{"material": "NbPt₂ on GaAs(001)", "family": "metallic compounds on III–V and II–VI semiconductors", "design": {"semiconductor": "GaAs", "face": "(001)", "contact": "NbPt2"}, "name": "NbPt₂ on GaAs(001)", "semiconductor": "GaAs", "semiconductor_face": "(001)", "contact": "NbPt2", "contact_structure": "relaxed from COD 1523673", "contact_space_group": "Immm", "spin": "none, so any magnetic order is left out", "terminating_element": null, "segregated_element": null, "method": "Periodic cells of alternating semiconductor and contact, each with two interfaces and its own orientation of the contact, which takes the strain. The learned potential PET-MAD chose each cell's endings and arrangement. Our DFT code then relaxed all but the semiconductor's middle in r²SCAN (PAW, 480 eV). A barrier joins r²SCAN's Fermi level to the bulk's HSE06 band edges through the electrostatic potential in that middle, with spin–orbit coupling in the valence edge. It and the interface energy are means of the cell's two interfaces. The interface energy is against the bulk semiconductor and the strained contact, whose strain energy is the learned potential's, at the chemical potentials given, which are in the middle of any range that is left free, and against the pure element for any added atoms. That with no reservoir has each cell at the potentials that favour it least, of those that the two crystals allow. A relaxation has settled once its forces are under 0.12 eV/Å and the next step promises under 0.03 eV, or once they are under 0.35 eV/Å and two steps have gained under 0.03 eV.", "check_against_measurements": {"summary": "This method failed its comparison with measurements on such contacts. Against 47 published barriers of cleanly laid contacts on III–V crystals, nearly all pure metals and two on an antimony-covered face, it was 0.30 eV off (root mean square), and 0.19 eV too low on average. The difference between two contacts on one crystal was 0.22 eV off, which is worse than the 0.17 eV of predicting none, though the difference between two semiconductors under one metal did beat that. These compounds, the ordered alloys and interface energies are unchecked. So these values are this method's, and aren't known to be a real contact's.", "properties": {}}, "notes": ["arsenic's chemical potential is against its layers as r²SCAN relaxed them, which lie much further apart than in grey arsenic", "every interface is clean and at 0 K; the search lets the outer 3 to 4 Å of each crystal mix, which for a reactive metal can take up most or all of the contact, as that may be only 11 Å thick", "the search is short and can miss the lowest arrangement, and the barriers have no image lowering or band bending", "the k-mesh is shifted to leave out the zone's centre, so states at a band's very edge aren't sampled; a negative barrier means that the Fermi level lies in the band, and its size is rough", "VASP supplied the band edges' small steps from the k-mesh to the true extrema, and the spin–orbit shift"], "caution": "Some of these results are doubtful; see the notes after them.", "electron_barrier_eV": 0.6, "hole_barrier_eV": 0.63, "hse06_band_gap_eV": 1.23, "interface_energy_J_per_m2": 1.1, "interface_energy_with_no_reservoir_J_per_m2": 1.69, "values_are": "means over the cells", "cells_without_a_result": 0, "barrier_standard_error_eV": 0.13, "barrier_standard_error_is": "from these cells' scatter", "chemical_potentials_against_the_elements_eV": {"Ga": -0.45, "As": -0.45, "Nb": -1.16, "Pt": -0.58}, "cells": [{"contact_face": "(103)", "contact_strains_percent": [1.0, 0.4], "area_angstrom2": 96.5, "formula": "As54Ga48Nb28Pt56", "electron_barrier_eV": 0.35, "hole_barrier_eV": 0.87, "interface_energy_J_per_m2": 1.06, "k_mesh": [4, 2, 1], "largest_force_eV_per_angstrom": 0.079, "relaxation_settled": true, "thickest_mixed_layer_angstrom": 0.0, "contact_atoms": 84, "contact_atoms_over_3.6_angstrom_from_the_semiconductors": 56, "structure_from_the_learned_potential": {"lattice_angstrom": [[8.019, 0.0, 0.0], [0.0, 12.029, 0.0], [3.993, -0.073, 38.143]], "species": ["Nb", "Nb", "Nb", "Nb", "Pt", "Pt", "Pt", "Pt", "Pt", "Pt", "Pt", "Pt", "Pt", "Pt", "Nb", "Nb", "Nb", "Nb", "Pt", "Pt", "Pt", "Pt", "Pt", "Pt", "As", "As", "As", "As", "As", "As", "Ga", "Ga", "Ga", "Ga", "Ga", "Ga", "As", "As", "As", "As", "As", "As", "Ga", "Ga", "Ga", "Ga", "Ga", "Ga", "As", "As", "As", "As", "As", "As", "Ga", "Ga", "Ga", "Ga", "Ga", "Ga", "As", "As", "As", "As", "As", "As", "Ga", "Ga", "Ga", "Ga", "Ga", "Ga", "As", "As", "As", "As", "As", "As", "Ga", "Ga", "Ga", "Ga", "Ga", "Ga", "As", "As", "As", "As", "As", "As", "Ga", "Ga", "Ga", "Ga", "Ga", "Ga", "As", "As", "As", "As", "As", "As", "Ga", "Ga", "Ga", "Ga", "Ga", "Ga", "As", "As", "As", "As", "As", "As", "Ga", "Ga", "Ga", "Ga", "Ga", "Ga", "As", "As", "As", "As", "As", "As", "Pt", "Pt", "Pt", "Pt", "Nb", "Nb", "Nb", "Nb", "Pt", "Pt", "Pt", "Pt", "Pt", "Pt", "Pt", "Pt", "Pt", "Pt", "Nb", "Nb", "Pt", "Pt", "Nb", "Nb", "Pt", "Pt", "Pt", "Pt", "Nb", "Nb", "Nb", "Nb", "Pt", "Pt", "Pt", "Pt", "Pt", "Pt", "Pt", "Pt", "Nb", "Nb", "Nb", "Nb", "Pt", "Pt", "Pt", "Pt", "Pt", "Pt", "Pt", "Pt", "Nb", "Nb", "Nb", "Nb", "Pt", "Pt", "Pt", "Pt"], "cartesian_positions_angstrom": [[0.007, 5.998, -15.122], [4.018, 5.998, -15.122], [2.014, 0.044, -15.083], [6.024, 0.043, -15.079], [2.015, 4.037, -15.105], [6.024, 4.036, -15.104], [4.023, 10.13, -15.061], [8.025, 10.13, -15.061], [4.019, 2.019, -15.035], [0.008, 2.019, -15.035], [2.014, 8.037, -15.027], [6.024, 8.042, -15.021], [2.012, 6.057, -13.18], [6.022, 6.057, -13.18], [2.012, 2.116, -13.182], [6.022, 2.115, -13.18], [4.02, 8.084, -13.154], [0.011, 8.084, -13.154], [2.014, 10.051, -13.108], [6.024, 10.049, -13.081], [4.02, 0.084, -13.014], [0.014, 0.084, -13.014], [4.023, 3.988, -13.011], [0.013, 3.988, -13.011], [4.014, 6.004, -11.464], [0.004, 6.004, -11.464], [0.02, 10.076, -11.449], [3.998, 10.075, -11.449], [4.012, 2.0, -11.359], [0.003, 2.0, -11.36], [2.007, 5.982, -9.978], [6.017, 5.979, -9.978], [6.018, 10.039, -9.962], [2.008, 10.044, -9.924], [6.017, 1.995, -9.835], [2.007, 1.997, -9.835], [6.016, 8.007, -8.58], [2.006, 8.002, -8.567], [6.016, 12.001, -8.502], [6.017, 4.021, -8.506], [2.007, 4.023, -8.506], [2.007, 12.013, -8.486], [8.018, 8.016, -7.125], [4.014, 8.016, -7.125], [0.002, 4.008, -7.075], [4.012, 4.008, -7.075], [4.016, 0.002, -7.064], [8.017, 0.002, -7.064], [4.011, 2.007, -5.671], [4.011, 6.023, -5.689], [4.011, 10.009, -5.688], [8.019, 2.007, -5.671], [8.019, 6.023, -5.689], [8.019, 10.01, -5.688], [6.015, 10.024, -4.253], [6.015, 2.005, -4.253], [6.015, 6.015, -4.253], [2.005, 10.024, -4.253], [2.005, 2.005, -4.253], [2.005, 6.015, -4.253], [6.015, 0.0, -2.835], [6.015, 4.01, -2.835], [6.015, 8.019, -2.835], [2.005, 12.029, -2.835], [2.005, 4.01, -2.835], [2.005, 8.019, -2.835], [0.0, 8.019, -1.418], [0.0, 0.0, -1.418], [0.0, 4.01, -1.418], [4.01, 8.019, -1.418], [4.01, 0.0, -1.418], [4.01, 4.01, -1.418], [0.0, 10.024, 0.0], [0.0, 2.005, 0.0], [0.0, 6.015, 0.0], [4.01, 10.024, 0.0], [4.01, 2.005, 0.0], [4.01, 6.015, 0.0], [2.005, 6.015, 1.418], [2.005, 10.024, 1.418], [2.005, 2.005, 1.418], [6.015, 6.015, 1.418], [6.015, 10.024, 1.418], [6.015, 2.005, 1.418], [2.005, 8.019, 2.835], [2.005, 12.029, 2.835], [2.005, 4.01, 2.835], [6.015, 8.019, 2.835], [6.015, 12.029, 2.835], [6.015, 4.01, 2.835], [4.01, 4.01, 4.253], [4.01, 8.019, 4.253], [4.01, 0.0, 4.253], [8.019, 4.01, 4.253], [8.019, 8.019, 4.253], [8.019, 0.0, 4.253], [4.008, 6.029, 5.687], [4.008, 10.01, 5.688], [4.009, 2.004, 5.665], [8.018, 6.029, 5.687], [8.018, 10.01, 5.688], [8.018, 2.004, 5.665], [6.013, 1.999, 7.062], [2.003, 1.999, 7.062], [6.013, 6.059, 7.1], [2.003, 6.059, 7.1], [2.003, 9.992, 7.105], [6.013, 9.992, 7.104], [6.014, 4.021, 8.467], [2.005, 4.021, 8.467], [2.005, 12.02, 8.482], [6.015, 12.02, 8.482], [2.005, 8.02, 8.627], [6.015, 8.02, 8.627], [0.0, 3.95, 9.836], [4.01, 3.95, 9.836], [0.0, 0.038, 9.865], [4.01, 0.038, 9.865], [4.01, 8.037, 10.064], [0.001, 8.037, 10.064], [-0.004, 2.015, 11.384], [4.006, 2.015, 11.384], [4.003, 5.854, 11.493], [8.013, 5.854, 11.493], [4.005, 10.18, 11.513], [-0.004, 10.18, 11.513], [1.997, 5.994, 12.99], [6.007, 5.993, 12.99], [6.006, 9.969, 13.038], [1.997, 9.97, 13.038], [-0.006, 7.973, 13.06], [4.004, 7.973, 13.061], [2.0, 1.901, 13.18], [6.009, 1.902, 13.181], [4.004, 0.038, 13.215], [8.013, 0.038, 13.215], [4.001, 3.935, 13.198], [-0.007, 3.935, 13.198], [1.998, 8.043, 14.977], [6.007, 8.043, 14.977], [8.011, 6.002, 15.054], [4.001, 6.002, 15.054], [6.008, 12.009, 15.144], [1.998, 12.009, 15.144], [8.012, 10.025, 15.098], [4.003, 10.025, 15.098], [4.003, 2.022, 15.151], [-0.006, 2.022, 15.151], [6.008, 3.997, 15.127], [1.998, 3.997, 15.128], [1.998, 10.009, 17.075], [4.002, 4.042, 17.08], [6.008, 10.009, 17.075], [-0.007, 4.042, 17.08], [1.997, 6.01, 17.06], [4.003, -0.033, 17.108], [6.007, 6.01, 17.06], [8.012, -0.033, 17.108], [1.997, 1.987, 17.134], [4.003, 7.993, 17.063], [6.007, 1.986, 17.134], [8.012, 7.993, 17.063], [1.998, -0.01, 19.076], [4.002, 6.035, 19.054], [6.007, -0.01, 19.076], [-0.008, 6.035, 19.054], [1.997, 8.002, 19.075], [4.002, 1.987, 19.09], [6.007, 8.003, 19.076], [8.012, 1.987, 19.09], [1.997, 3.98, 19.096], [4.003, 9.974, 19.101], [6.007, 3.98, 19.095], [8.012, 9.974, 19.101], [1.997, 1.981, 21.062], [4.001, 8.016, 21.079], [6.007, 1.982, 21.061], [-0.007, 8.016, 21.079], [1.997, 10.016, 21.094], [4.002, 3.989, 21.058], [6.006, 10.015, 21.097], [8.012, 3.989, 21.058], [1.997, 5.976, 21.074], [4.002, 11.992, 21.092], [6.006, 5.975, 21.072], [8.012, 11.992, 21.092]]}, "structure_relaxed_in_r2scan": {"lattice_angstrom": [[8.019, 0.0, 0.0], [0.0, 12.029, 0.0], [3.993, -0.135, 38.104]], "species": ["Nb", "Nb", "Nb", "Nb", "Pt", "Pt", "Pt", "Pt", "Pt", "Pt", "Pt", "Pt", "Pt", "Pt", "Nb", "Nb", "Nb", "Nb", "Pt", "Pt", "Pt", "Pt", "Pt", "Pt", "As", "As", "As", "As", "As", "As", "Ga", "Ga", "Ga", "Ga", "Ga", "Ga", "As", "As", "As", "As", "As", "As", "Ga", "Ga", "Ga", "Ga", "Ga", "Ga", "As", "As", "As", "As", "As", "As", "Ga", "Ga", "Ga", "Ga", "Ga", "Ga", "As", "As", "As", "As", "As", "As", "Ga", "Ga", "Ga", "Ga", "Ga", "Ga", "As", "As", "As", "As", "As", "As", "Ga", "Ga", "Ga", "Ga", "Ga", "Ga", "As", "As", "As", "As", "As", "As", "Ga", "Ga", "Ga", "Ga", "Ga", "Ga", "As", "As", "As", "As", "As", "As", "Ga", "Ga", "Ga", "Ga", "Ga", "Ga", "As", "As", "As", "As", "As", "As", "Ga", "Ga", "Ga", "Ga", "Ga", "Ga", "As", "As", "As", "As", "As", "As", "Pt", "Pt", "Pt", "Pt", "Nb", "Nb", "Nb", "Nb", "Pt", "Pt", "Pt", "Pt", "Pt", "Pt", "Pt", "Pt", "Pt", "Pt", "Nb", "Nb", "Pt", "Pt", "Nb", "Nb", "Pt", "Pt", "Pt", "Pt", "Nb", "Nb", "Nb", "Nb", "Pt", "Pt", "Pt", "Pt", "Pt", "Pt", "Pt", "Pt", "Nb", "Nb", "Nb", "Nb", "Pt", "Pt", "Pt", "Pt", "Pt", "Pt", "Pt", "Pt", "Nb", "Nb", "Nb", "Nb", "Pt", "Pt", "Pt", "Pt"], "cartesian_positions_angstrom": [[0.008, 6.009, -15.13], [4.018, 6.01, -15.13], [2.013, 0.053, -15.083], [6.023, 0.053, -15.082], [2.013, 4.029, -15.091], [6.023, 4.029, -15.092], [4.019, 10.137, -15.086], [8.027, 10.137, -15.086], [4.018, 2.024, -15.042], [0.009, 2.024, -15.042], [2.013, 8.052, -15.056], [6.023, 8.054, -15.055], [2.013, 6.086, -13.2], [6.023, 6.086, -13.201], [2.013, 2.087, -13.225], [6.022, 2.087, -13.225], [4.018, 8.07, -13.194], [0.007, 8.07, -13.194], [2.013, 10.041, -13.168], [6.022, 10.041, -13.163], [4.017, 0.077, -13.008], [0.008, 0.077, -13.008], [4.019, 4.015, -12.98], [0.008, 4.015, -12.98], [4.016, 6.057, -11.432], [0.006, 6.057, -11.432], [0.013, 10.07, -11.448], [4.01, 10.07, -11.448], [4.016, 2.006, -11.353], [0.006, 2.006, -11.353], [2.011, 5.975, -9.967], [6.02, 5.975, -9.966], [6.021, 10.036, -9.956], [2.011, 10.038, -9.943], [6.02, 1.99, -9.866], [2.011, 1.991, -9.866], [6.018, 8.004, -8.551], [2.008, 8.002, -8.549], [6.018, 12.012, -8.49], [6.018, 4.008, -8.498], [2.008, 4.008, -8.498], [2.008, 12.016, -8.486], [8.022, 8.013, -7.127], [4.013, 8.013, -7.127], [0.002, 4.003, -7.081], [4.013, 4.003, -7.081], [4.014, -0.001, -7.074], [8.021, -0.001, -7.074], [4.011, 2.004, -5.659], [4.01, 6.019, -5.675], [4.01, 10.009, -5.676], [8.02, 2.004, -5.659], [8.02, 6.019, -5.675], [8.02, 10.009, -5.676], [6.015, 10.024, -4.253], [6.015, 2.005, -4.253], [6.015, 6.015, -4.253], [2.005, 10.024, -4.253], [2.005, 2.005, -4.253], [2.005, 6.015, -4.253], [6.015, 0.0, -2.835], [6.015, 4.01, -2.835], [6.015, 8.019, -2.835], [2.005, 12.029, -2.835], [2.005, 4.01, -2.835], [2.005, 8.019, -2.835], [0.0, 8.019, -1.418], [0.0, 0.0, -1.418], [0.0, 4.01, -1.418], [4.01, 8.019, -1.418], [4.01, 0.0, -1.418], [4.01, 4.01, -1.418], [0.0, 10.024, 0.0], [0.0, 2.005, 0.0], [0.0, 6.015, 0.0], [4.01, 10.024, 0.0], [4.01, 2.005, 0.0], [4.01, 6.015, 0.0], [2.005, 6.015, 1.418], [2.005, 10.024, 1.418], [2.005, 2.005, 1.418], [6.015, 6.015, 1.418], [6.015, 10.024, 1.418], [6.015, 2.005, 1.418], [2.005, 8.019, 2.835], [2.005, 12.029, 2.835], [2.005, 4.01, 2.835], [6.015, 8.019, 2.835], [6.015, 12.029, 2.835], [6.015, 4.01, 2.835], [4.01, 4.01, 4.253], [4.01, 8.019, 4.253], [4.01, 0.0, 4.253], [8.019, 4.01, 4.253], [8.019, 8.019, 4.253], [8.019, 0.0, 4.253], [4.008, 6.031, 5.686], [4.008, 10.012, 5.685], [4.008, 2.006, 5.653], [8.018, 6.031, 5.686], [8.018, 10.012, 5.685], [8.018, 2.006, 5.653], [6.013, 2.005, 7.061], [2.003, 2.005, 7.061], [6.013, 6.07, 7.119], [2.003, 6.07, 7.119], [2.003, 9.987, 7.119], [6.013, 9.987, 7.119], [6.012, 4.022, 8.463], [2.002, 4.022, 8.463], [2.002, 12.03, 8.472], [6.012, 12.03, 8.472], [2.002, 8.03, 8.636], [6.012, 8.03, 8.636], [-0.003, 3.968, 9.855], [4.007, 3.968, 9.855], [-0.002, 0.034, 9.873], [4.007, 0.034, 9.873], [4.006, 8.04, 10.108], [-0.003, 8.04, 10.108], [-0.007, 2.024, 11.378], [4.003, 2.024, 11.378], [4.003, 5.845, 11.498], [8.012, 5.844, 11.498], [4.003, 10.204, 11.512], [-0.007, 10.204, 11.512], [1.998, 6.0, 13.02], [6.007, 6.0, 13.02], [6.007, 9.962, 13.034], [1.997, 9.962, 13.034], [-0.007, 7.988, 13.1], [4.003, 7.988, 13.1], [1.998, 1.956, 13.184], [6.007, 1.957, 13.184], [4.002, 0.046, 13.234], [8.012, 0.046, 13.234], [4.003, 3.951, 13.218], [-0.007, 3.951, 13.218], [1.997, 8.06, 15.006], [6.007, 8.06, 15.006], [8.012, 6.015, 15.061], [4.002, 6.015, 15.061], [6.007, 12.057, 15.143], [1.997, 12.056, 15.142], [8.012, 10.042, 15.107], [4.002, 10.042, 15.107], [4.002, 2.031, 15.166], [-0.007, 2.031, 15.166], [6.007, 3.983, 15.115], [1.998, 3.983, 15.115], [1.997, 10.006, 17.054], [4.002, 4.041, 17.071], [6.007, 10.006, 17.054], [-0.008, 4.041, 17.071], [1.997, 6.0, 17.038], [4.002, -0.045, 17.083], [6.007, 6.0, 17.039], [8.012, -0.045, 17.083], [1.997, 1.99, 17.134], [4.002, 7.991, 17.073], [6.007, 1.99, 17.134], [8.011, 7.991, 17.073], [1.997, -0.042, 19.048], [4.002, 6.001, 19.032], [6.006, -0.042, 19.048], [-0.008, 6.001, 19.032], [1.997, 7.982, 19.061], [4.002, 1.958, 19.064], [6.006, 7.983, 19.06], [8.011, 1.958, 19.064], [1.997, 3.962, 19.077], [4.002, 9.957, 19.075], [6.006, 3.962, 19.077], [8.011, 9.957, 19.075], [1.997, 1.946, 21.024], [4.002, 7.963, 21.027], [6.007, 1.946, 21.023], [-0.008, 7.963, 21.027], [1.997, 9.987, 21.067], [4.002, 3.957, 21.034], [6.007, 9.986, 21.068], [8.011, 3.957, 21.034], [1.997, 5.933, 21.045], [4.002, 11.96, 21.051], [6.007, 5.934, 21.045], [8.011, 11.96, 21.051]]}}, {"contact_face": "(010)", "contact_strains_percent": [1.0, -0.1], "area_angstrom2": 48.2, "formula": "As27Ga24Nb14Pt28", "electron_barrier_eV": 0.4, "hole_barrier_eV": 0.82, "interface_energy_J_per_m2": 1.19, "k_mesh": [6, 4, 1], "largest_force_eV_per_angstrom": 0.053, "relaxation_settled": true, "thickest_mixed_layer_angstrom": 0.0, "contact_atoms": 42, "contact_atoms_over_3.6_angstrom_from_the_semiconductors": 28, "structure_from_the_learned_potential": {"lattice_angstrom": [[4.01, 4.01, 0.0], [-8.019, 4.01, 0.0], [4.004, -0.001, 38.041]], "species": ["Nb", "Pt", "Pt", "Pt", "Pt", "Nb", "Nb", "Nb", "Pt", "Pt", "Pt", "Pt", "As", "As", "As", "Ga", "Ga", "Ga", "As", "As", "As", "Ga", "Ga", "Ga", "As", "As", "As", "Ga", "Ga", "Ga", "As", "As", "As", "Ga", "Ga", "Ga", "As", "As", "As", "Ga", "Ga", "Ga", "As", "As", "As", "Ga", "Ga", "Ga", "As", "As", "As", "Ga", "Ga", "Ga", "As", "As", "As", "Ga", "Ga", "Ga", "As", "As", "As", "Pt", "Pt", "Pt", "Pt", "Nb", "Nb", "Nb", "Pt", "Pt", "Pt", "Pt", "Nb", "Nb", "Nb", "Pt", "Pt", "Pt", "Pt", "Nb", "Nb", "Pt", "Pt", "Pt", "Pt", "Nb", "Nb", "Pt", "Pt", "Pt", "Pt"], "cartesian_positions_angstrom": [[-2.0, 4.002, -15.062], [-4.002, 5.982, -15.068], [0.004, 2.027, -15.069], [-6.031, 4.027, -15.056], [2.031, 3.981, -15.058], [0.007, 6.007, -15.037], [-4.004, 8.011, -13.192], [-6.008, 6.008, -13.165], [-1.989, 6.01, -13.106], [-2.006, 1.993, -13.108], [-4.012, 4.031, -12.997], [0.017, 3.974, -12.994], [0.004, 6.008, -11.535], [-4.071, 6.071, -11.363], [0.07, 1.933, -11.362], [-2.009, 6.018, -9.97], [-1.992, 1.991, -9.971], [-6.011, 6.01, -9.82], [-2.003, 4.004, -8.572], [1.996, 4.035, -8.502], [-6.004, 3.974, -8.502], [-0.017, 4.012, -7.097], [-3.991, 4.004, -7.097], [-8.018, 4.009, -7.08], [-4.008, 6.009, -5.684], [-0.0, 2.006, -5.684], [-4.01, 2.003, -5.684], [-2.005, 2.005, -4.253], [-2.005, 6.015, -4.253], [-6.015, 6.015, -4.253], [-2.005, 4.01, -2.835], [-6.015, 4.01, -2.835], [2.005, 4.01, -2.835], [0.0, 0.0, -1.418], [0.0, 4.01, -1.418], [-4.01, 4.01, -1.418], [0.0, 2.005, 0.0], [0.0, 6.015, 0.0], [-4.01, 6.015, 0.0], [-2.005, 6.015, 1.418], [2.005, 2.005, 1.418], [-2.005, 2.005, 1.418], [-6.015, 4.01, 2.835], [2.005, 4.01, 2.835], [-2.005, 4.01, 2.835], [0.0, 4.01, 4.253], [-4.01, 4.01, 4.253], [0.0, 0.0, 4.253], [0.002, 6.014, 5.683], [-4.014, 6.015, 5.683], [-0.0, 2.004, 5.683], [-2.006, 6.016, 7.083], [2.001, 2.023, 7.096], [-2.003, 1.992, 7.095], [-6.042, 4.02, 8.504], [-1.978, 4.001, 8.503], [2.004, 4.011, 8.565], [-4.009, 4.011, 9.829], [-8.012, 4.005, 9.964], [-0.009, 4.014, 9.965], [-4.072, 2.064, 11.365], [-3.948, 5.957, 11.366], [-0.002, 2.003, 11.538], [-5.989, 5.997, 13.001], [-2.036, 2.011, 13.002], [0.001, 0.004, 13.116], [-0.005, 3.999, 13.114], [-4.011, 4.008, 13.165], [-2.005, 6.012, 13.19], [0.0, 2.001, 15.039], [-5.992, 3.985, 15.06], [-2.03, 4.028, 15.061], [-4.039, 6.013, 15.073], [-3.984, 2.0, 15.073], [2.004, 4.006, 15.064], [-2.006, 6.009, 17.048], [-4.01, 4.004, 17.044], [-1.981, 1.983, 17.048], [0.016, 3.989, 17.045], [-0.019, 0.014, 17.046], [1.978, 2.02, 17.05], [2.005, 4.004, 19.02], [-0.0, 1.999, 19.021], [-6.0, 3.99, 19.022], [-3.995, 5.995, 19.022], [-4.027, 2.016, 19.023], [-2.022, 4.021, 19.024], [-2.005, 6.007, 20.997], [-4.01, 4.002, 20.991], [-1.988, 1.983, 21.0], [0.018, 3.98, 20.997], [-0.02, 0.019, 20.998], [1.986, 2.016, 21.001]]}, "structure_relaxed_in_r2scan": {"lattice_angstrom": [[4.01, 4.01, 0.0], [-8.019, 4.01, 0.0], [4.01, 0.004, 38.052]], "species": ["Nb", "Pt", "Pt", "Pt", "Pt", "Nb", "Nb", "Nb", "Pt", "Pt", "Pt", "Pt", "As", "As", "As", "Ga", "Ga", "Ga", "As", "As", "As", "Ga", "Ga", "Ga", "As", "As", "As", "Ga", "Ga", "Ga", "As", "As", "As", "Ga", "Ga", "Ga", "As", "As", "As", "Ga", "Ga", "Ga", "As", "As", "As", "Ga", "Ga", "Ga", "As", "As", "As", "Ga", "Ga", "Ga", "As", "As", "As", "Ga", "Ga", "Ga", "As", "As", "As", "Pt", "Pt", "Pt", "Pt", "Nb", "Nb", "Nb", "Pt", "Pt", "Pt", "Pt", "Nb", "Nb", "Nb", "Pt", "Pt", "Pt", "Pt", "Nb", "Nb", "Pt", "Pt", "Pt", "Pt", "Nb", "Nb", "Pt", "Pt", "Pt", "Pt"], "cartesian_positions_angstrom": [[-2.005, 4.005, -15.062], [-4.024, 5.993, -15.073], [0.016, 2.017, -15.074], [-6.032, 4.041, -15.062], [2.023, 3.969, -15.063], [0.0, 6.01, -15.061], [-4.01, 8.015, -13.203], [-6.015, 6.01, -13.16], [-2.007, 6.004, -13.146], [-2.002, 2.006, -13.147], [-4.02, 4.062, -12.967], [0.011, 3.949, -12.968], [-0.0, 6.011, -11.527], [-4.036, 6.077, -11.334], [0.024, 1.933, -11.335], [-1.972, 6.016, -9.948], [-2.038, 1.999, -9.948], [-6.016, 6.012, -9.845], [-2.006, 4.008, -8.53], [1.998, 4.028, -8.494], [-6.009, 3.987, -8.494], [-0.012, 4.012, -7.09], [-4.0, 4.004, -7.089], [-8.02, 4.008, -7.085], [-4.01, 6.011, -5.67], [0.001, 2.007, -5.67], [-4.009, 2.003, -5.664], [-2.005, 2.005, -4.253], [-2.005, 6.015, -4.253], [-6.015, 6.015, -4.253], [-2.005, 4.01, -2.835], [-6.015, 4.01, -2.835], [2.005, 4.01, -2.835], [0.0, 0.0, -1.418], [0.0, 4.01, -1.418], [-4.01, 4.01, -1.418], [0.0, 2.005, 0.0], [0.0, 6.015, 0.0], [-4.01, 6.015, 0.0], [-2.005, 6.015, 1.418], [2.005, 2.005, 1.418], [-2.005, 2.005, 1.418], [-6.015, 4.01, 2.835], [2.005, 4.01, 2.835], [-2.005, 4.01, 2.835], [0.0, 4.01, 4.253], [-4.01, 4.01, 4.253], [0.0, 0.0, 4.253], [0.004, 6.015, 5.67], [-4.013, 6.014, 5.67], [0.0, 2.005, 5.666], [-2.005, 6.016, 7.084], [2.002, 2.019, 7.092], [-2.001, 1.994, 7.092], [-6.034, 4.017, 8.492], [-1.984, 4.005, 8.493], [2.005, 4.011, 8.537], [-4.009, 4.011, 9.846], [-8.01, 4.04, 9.95], [-0.008, 3.982, 9.951], [-4.077, 2.034, 11.33], [-3.94, 5.989, 11.331], [0.0, 2.005, 11.53], [-5.958, 6.004, 12.967], [-2.061, 2.016, 12.967], [-0.002, -0.003, 13.146], [0.003, 4.013, 13.144], [-4.009, 4.011, 13.162], [-2.004, 6.015, 13.195], [0.0, 2.005, 15.054], [-5.977, 3.992, 15.06], [-2.041, 4.028, 15.06], [-4.026, 6.001, 15.073], [-3.992, 2.019, 15.072], [2.005, 4.01, 15.053], [-2.004, 6.014, 17.069], [-4.009, 4.01, 17.054], [-1.985, 1.985, 17.041], [0.018, 4.002, 17.035], [-0.017, 0.008, 17.035], [1.985, 2.024, 17.041], [2.006, 4.01, 19.024], [0.001, 2.005, 19.026], [-6.007, 4.002, 19.024], [-4.003, 6.006, 19.024], [-4.016, 2.013, 19.024], [-2.011, 4.017, 19.024], [-2.004, 6.014, 20.994], [-4.009, 4.009, 20.983], [-1.992, 1.991, 21.011], [0.023, 3.995, 21.01], [-0.022, 0.014, 21.01], [1.993, 2.018, 21.012]]}}, {"contact_face": "(001)", "contact_strains_percent": [1.0, -4.8], "area_angstrom2": 64.3, "formula": "As33Ga37Nb18Pt45", "electron_barrier_eV": 0.78, "hole_barrier_eV": 0.44, "interface_energy_J_per_m2": 0.9, "k_mesh": [4, 4, 1], "largest_force_eV_per_angstrom": 0.104, "relaxation_settled": true, "thickest_mixed_layer_angstrom": 1.6, "contact_atoms": 63, "contact_atoms_over_3.6_angstrom_from_the_semiconductors": 33, "structure_from_the_learned_potential": {"lattice_angstrom": [[8.019, 0.0, 0.0], [0.0, 8.019, 0.0], [0.689, 0.865, 39.621]], "species": ["Nb", "Nb", "Nb", "Nb", "Nb", "Nb", "Pt", "Pt", "Pt", "Pt", "Pt", "Pt", "Pt", "Ga", "Ga", "Ga", "Ga", "Pt", "Pt", "Pt", "Pt", "As", "As", "As", "As", "Ga", "Ga", "Ga", "Ga", "As", "As", "As", "As", "Ga", "Ga", "Ga", "Ga", "As", "As", "As", "As", "Ga", "Ga", "Ga", "Ga", "As", "As", "As", "As", "Ga", "Ga", "Ga", "Ga", "As", "As", "As", "As", "Ga", "Ga", "Ga", "Ga", "As", "As", "As", "As", "Ga", "Ga", "Ga", "Ga", "As", "As", "As", "As", "Ga", "Ga", "Ga", "Ga", "As", "As", "As", "As", "Ga", "Pt", "Pt", "Pt", "Ga", "As", "Pt", "Ga", "Ga", "Ga", "Pt", "Pt", "Pt", "Pt", "Pt", "Pt", "Nb", "Nb", "Nb", "Nb", "Nb", "Nb", "Pt", "Pt", "Pt", "Pt", "Pt", "Pt", "Pt", "Pt", "Pt", "Pt", "Pt", "Pt", "Nb", "Nb", "Nb", "Nb", "Nb", "Nb", "Pt", "Pt", "Pt", "Pt", "Pt", "Pt", "Pt", "Pt", "Pt", "Pt", "Pt", "Pt"], "cartesian_positions_angstrom": [[7.486, 4.004, -14.072], [3.493, 6.668, -13.96], [3.493, 1.343, -13.956], [7.496, 1.308, -13.879], [7.496, 6.7, -13.878], [3.453, 4.004, -13.911], [5.534, 5.32, -12.546], [5.536, 2.689, -12.543], [1.383, 2.673, -12.556], [1.376, 5.329, -12.558], [5.374, 8.014, -12.239], [1.681, 8.011, -12.338], [3.356, 4.005, -11.112], [7.454, 4.018, -11.132], [7.706, 8.009, -10.89], [3.924, 6.446, -10.785], [3.951, 1.572, -10.762], [6.328, 1.935, -9.996], [6.298, 6.083, -9.998], [1.583, 6.153, -10.023], [1.601, 1.851, -10.023], [6.069, 4.008, -8.58], [1.957, 4.004, -8.707], [6.052, 8.018, -8.42], [1.887, 8.011, -8.445], [3.975, 4.006, -7.194], [8.021, 4.006, -7.117], [3.964, -0.003, -7.098], [7.987, -0.004, -6.952], [4.002, 5.991, -5.706], [4.002, 2.022, -5.705], [8.028, 5.975, -5.646], [8.027, 2.036, -5.646], [6.015, 2.005, -4.253], [6.015, 6.015, -4.253], [2.005, 2.005, -4.253], [2.005, 6.015, -4.253], [6.015, 4.01, -2.835], [6.015, 0.0, -2.835], [2.005, 4.01, -2.835], [2.005, 0.0, -2.835], [0.0, 0.0, -1.418], [0.0, 4.01, -1.418], [4.01, 0.0, -1.418], [4.01, 4.01, -1.418], [0.0, 2.005, 0.0], [0.0, 6.015, 0.0], [4.01, 2.005, 0.0], [4.01, 6.015, 0.0], [2.005, 6.015, 1.418], [2.005, 2.005, 1.418], [6.015, 6.015, 1.418], [6.015, 2.005, 1.418], [2.005, 0.0, 2.835], [2.005, 4.01, 2.835], [6.015, 0.0, 2.835], [6.015, 4.01, 2.835], [4.01, 4.01, 4.253], [4.01, 0.0, 4.253], [8.019, 4.01, 4.253], [8.019, 0.0, 4.253], [4.001, 6.004, 5.672], [4.01, 2.016, 5.669], [8.017, 6.001, 5.672], [8.025, 2.017, 5.673], [6.008, 5.978, 7.092], [6.016, 2.045, 7.093], [2.01, 2.027, 7.099], [1.997, 6.006, 7.101], [6.024, 8.021, 8.432], [2.008, 0.009, 8.48], [2.002, 4.015, 8.566], [6.001, 4.009, 8.592], [4.047, 7.983, 9.835], [7.999, 7.99, 9.849], [0.014, 4.014, 10.013], [3.975, 4.014, 10.05], [3.957, 1.876, 11.351], [0.03, 6.107, 11.371], [7.877, 1.929, 11.378], [4.063, 6.117, 11.396], [1.953, 0.999, 12.619], [5.854, 1.695, 12.838], [6.074, 6.48, 12.864], [2.016, 6.493, 12.864], [6.486, 4.151, 13.4], [2.116, 4.026, 13.408], [0.26, 2.394, 14.039], [4.109, 7.214, 14.261], [0.047, 7.369, 14.264], [4.098, 2.45, 14.364], [2.335, 0.906, 15.484], [6.237, 0.864, 15.572], [6.152, 6.198, 15.654], [2.09, 6.26, 15.664], [6.106, 3.526, 15.733], [2.197, 3.607, 15.757], [0.176, 2.202, 17.017], [4.179, 7.56, 17.115], [4.161, 4.885, 17.141], [0.15, 4.862, 17.137], [0.154, 7.565, 17.138], [4.166, 2.197, 17.213], [6.193, 0.866, 18.49], [2.146, 0.865, 18.472], [6.192, 3.533, 18.525], [2.145, 3.533, 18.526], [6.177, 6.217, 18.489], [2.158, 6.221, 18.486], [4.164, 2.198, 20.001], [0.162, 2.198, 19.993], [4.167, 4.874, 19.967], [0.163, 4.88, 19.977], [4.167, 7.554, 19.974], [0.159, 7.548, 20.0], [2.164, 3.533, 21.406], [6.175, 3.533, 21.395], [2.17, 6.212, 21.396], [6.169, 6.212, 21.393], [2.157, 0.861, 21.418], [6.18, 0.862, 21.416], [4.172, 2.193, 22.822], [0.158, 2.199, 22.84], [4.173, 4.872, 22.802], [0.155, 4.874, 22.789], [4.172, 7.552, 22.815], [0.158, 7.546, 22.841], [2.171, 3.53, 24.27], [6.162, 3.531, 24.286], [2.173, 6.215, 24.269], [6.161, 6.214, 24.285], [2.169, 0.862, 24.35], [6.184, 0.862, 24.352]]}, "structure_relaxed_in_r2scan": {"lattice_angstrom": [[8.019, 0.0, 0.0], [0.0, 8.019, 0.0], [0.706, 0.823, 39.556]], "species": ["Nb", "Nb", "Nb", "Nb", "Nb", "Nb", "Pt", "Pt", "Pt", "Pt", "Pt", "Pt", "Pt", "Ga", "Ga", "Ga", "Ga", "Pt", "Pt", "Pt", "Pt", "As", "As", "As", "As", "Ga", "Ga", "Ga", "Ga", "As", "As", "As", "As", "Ga", "Ga", "Ga", "Ga", "As", "As", "As", "As", "Ga", "Ga", "Ga", "Ga", "As", "As", "As", "As", "Ga", "Ga", "Ga", "Ga", "As", "As", "As", "As", "Ga", "Ga", "Ga", "Ga", "As", "As", "As", "As", "Ga", "Ga", "Ga", "Ga", "As", "As", "As", "As", "Ga", "Ga", "Ga", "Ga", "As", "As", "As", "As", "Ga", "Pt", "Pt", "Pt", "Ga", "As", "Pt", "Ga", "Ga", "Ga", "Pt", "Pt", "Pt", "Pt", "Pt", "Pt", "Nb", "Nb", "Nb", "Nb", "Nb", "Nb", "Pt", "Pt", "Pt", "Pt", "Pt", "Pt", "Pt", "Pt", "Pt", "Pt", "Pt", "Pt", "Nb", "Nb", "Nb", "Nb", "Nb", "Nb", "Pt", "Pt", "Pt", "Pt", "Pt", "Pt", "Pt", "Pt", "Pt", "Pt", "Pt", "Pt"], "cartesian_positions_angstrom": [[7.474, 4.011, -14.056], [3.478, 6.678, -13.96], [3.48, 1.342, -13.956], [7.48, 1.317, -13.886], [7.481, 6.704, -13.889], [3.434, 4.01, -13.909], [5.508, 5.332, -12.568], [5.508, 2.69, -12.565], [1.353, 2.663, -12.515], [1.354, 5.358, -12.518], [5.524, 8.02, -12.09], [1.955, 8.02, -12.085], [3.406, 4.01, -11.107], [7.468, 4.011, -11.139], [7.792, 8.016, -10.877], [3.784, 6.491, -10.937], [3.787, 1.53, -10.935], [6.171, 1.932, -10.037], [6.167, 6.087, -10.037], [1.548, 6.103, -9.935], [1.55, 1.913, -9.934], [6.083, 4.01, -8.595], [1.986, 4.008, -8.633], [6.035, 8.019, -8.448], [1.904, 8.018, -8.419], [4.011, 4.008, -7.192], [8.029, 4.01, -7.118], [3.982, -0.001, -7.091], [7.973, -0.001, -6.975], [4.01, 5.992, -5.703], [4.01, 2.026, -5.702], [8.021, 5.982, -5.649], [8.021, 2.037, -5.649], [6.015, 2.005, -4.253], [6.015, 6.015, -4.253], [2.005, 2.005, -4.253], [2.005, 6.015, -4.253], [6.015, 4.01, -2.835], [6.015, 0.0, -2.835], [2.005, 4.01, -2.835], [2.005, 0.0, -2.835], [0.0, 0.0, -1.418], [0.0, 4.01, -1.418], [4.01, 0.0, -1.418], [4.01, 4.01, -1.418], [0.0, 2.005, 0.0], [0.0, 6.015, 0.0], [4.01, 2.005, 0.0], [4.01, 6.015, 0.0], [2.005, 6.015, 1.418], [2.005, 2.005, 1.418], [6.015, 6.015, 1.418], [6.015, 2.005, 1.418], [2.005, 0.0, 2.835], [2.005, 4.01, 2.835], [6.015, 0.0, 2.835], [6.015, 4.01, 2.835], [4.01, 4.01, 4.253], [4.01, 0.0, 4.253], [8.019, 4.01, 4.253], [8.019, 0.0, 4.253], [4.012, 6.01, 5.675], [4.012, 2.02, 5.68], [8.016, 6.008, 5.672], [8.023, 2.023, 5.681], [6.016, 5.984, 7.103], [6.017, 2.068, 7.103], [2.009, 2.042, 7.108], [2.002, 6.024, 7.088], [6.023, 8.038, 8.439], [2.008, 0.017, 8.487], [2.023, 4.052, 8.553], [6.015, 4.03, 8.617], [4.052, 8.04, 9.848], [7.994, 8.007, 9.862], [0.052, 4.028, 10.016], [3.982, 4.073, 10.059], [3.924, 1.952, 11.338], [0.007, 6.112, 11.384], [7.933, 1.956, 11.364], [4.034, 6.173, 11.41], [1.967, 1.009, 12.62], [5.873, 1.914, 12.75], [6.049, 6.473, 12.866], [1.969, 6.484, 12.892], [6.5, 4.21, 13.47], [2.083, 4.028, 13.424], [0.247, 2.389, 14.072], [4.079, 7.021, 14.3], [0.05, 7.332, 14.313], [4.164, 2.402, 14.383], [2.428, 0.841, 15.406], [6.313, 0.822, 15.569], [6.15, 6.162, 15.674], [2.072, 6.197, 15.703], [6.126, 3.491, 15.766], [2.18, 3.531, 15.749], [0.172, 2.154, 17.022], [4.171, 7.505, 17.11], [4.152, 4.836, 17.133], [0.16, 4.816, 17.143], [0.143, 7.499, 17.143], [4.177, 2.151, 17.19], [6.187, 0.816, 18.46], [2.151, 0.822, 18.426], [6.199, 3.485, 18.512], [2.152, 3.482, 18.509], [6.172, 6.163, 18.471], [2.161, 6.178, 18.484], [4.164, 2.15, 19.983], [0.162, 2.148, 19.985], [4.175, 4.826, 19.954], [0.173, 4.833, 19.96], [4.165, 7.508, 19.95], [0.152, 7.5, 19.978], [2.168, 3.487, 21.381], [6.181, 3.493, 21.365], [2.173, 6.171, 21.363], [6.17, 6.171, 21.361], [2.159, 0.82, 21.381], [6.174, 0.819, 21.377], [4.171, 2.155, 22.781], [0.154, 2.154, 22.8], [4.177, 4.83, 22.756], [0.169, 4.833, 22.751], [4.168, 7.508, 22.768], [0.158, 7.506, 22.794], [2.18, 3.491, 24.249], [6.169, 3.497, 24.235], [2.181, 6.174, 24.243], [6.169, 6.169, 24.23], [2.17, 0.822, 24.298], [6.183, 0.822, 24.3]]}}, {"contact_face": "(001)", "contact_strains_percent": [1.0, -4.8], "area_angstrom2": 64.3, "formula": "As32Ga36Nb18Pt47", "electron_barrier_eV": 0.85, "hole_barrier_eV": 0.37, "interface_energy_J_per_m2": 1.24, "rough_electron_barriers_at_the_semiconductors_upper_and_lower_faces_from_the_field_in_its_middle_eV": [0.92, 0.78], "k_mesh": [6, 2, 1], "largest_force_eV_per_angstrom": 0.043, "relaxation_settled": true, "thickest_mixed_layer_angstrom": 2.1, "contact_atoms": 65, "contact_atoms_over_3.6_angstrom_from_the_semiconductors": 38, "structure_from_the_learned_potential": {"lattice_angstrom": [[4.01, 4.01, 0.0], [-8.019, 8.019, 0.0], [-3.017, 3.521, 39.859]], "species": ["Nb", "Nb", "Nb", "Nb", "Nb", "Nb", "Pt", "Pt", "Pt", "Pt", "Pt", "Pt", "Pt", "Pt", "Ga", "Ga", "Pt", "Pt", "Ga", "Ga", "As", "As", "As", "As", "Ga", "Ga", "Ga", "Ga", "As", "As", "As", "As", "Ga", "Ga", "Ga", "Ga", "As", "As", "As", "As", "Ga", "Ga", "Ga", "Ga", "As", "As", "As", "As", "Ga", "Ga", "Ga", "Ga", "As", "As", "As", "As", "Ga", "Ga", "Ga", "Ga", "As", "As", "As", "As", "Ga", "Ga", "Ga", "Ga", "As", "As", "As", "As", "Ga", "Ga", "Ga", "Ga", "As", "As", "As", "Pt", "Pt", "Ga", "As", "Pt", "Ga", "Pt", "Pt", "Ga", "Pt", "Pt", "Ga", "Pt", "Pt", "Pt", "Pt", "Pt", "Pt", "Nb", "Nb", "Nb", "Nb", "Nb", "Nb", "Pt", "Pt", "Pt", "Pt", "Pt", "Pt", "Pt", "Pt", "Pt", "Pt", "Pt", "Pt", "Nb", "Nb", "Nb", "Nb", "Nb", "Nb", "Pt", "Pt", "Pt", "Pt", "Pt", "Pt", "Pt", "Pt", "Pt", "Pt", "Pt", "Pt"], "cartesian_positions_angstrom": [[-3.372, 8.68, -14.043], [-0.044, 1.35, -14.085], [-5.408, 6.668, -14.0], [1.962, 3.332, -14.037], [-2.692, 4.004, -13.696], [-0.705, 6.021, -13.661], [-5.715, 8.987, -12.597], [-1.148, 8.524, -12.382], [-0.184, 3.543, -12.368], [1.862, 5.506, -12.351], [-3.849, 11.106, -12.443], [-3.262, 6.598, -12.268], [-2.656, 4.04, -11.042], [-0.675, 6.029, -11.026], [0.163, 1.268, -11.096], [-3.503, 8.95, -11.043], [-5.435, 6.034, -10.09], [-5.7, 9.913, -10.091], [1.528, 5.819, -9.82], [-2.906, 6.157, -9.712], [-5.892, 7.964, -8.626], [-1.969, 8.173, -8.536], [2.042, 3.786, -8.565], [-2.054, 3.957, -8.462], [-7.953, 8.019, -7.174], [0.038, 3.956, -7.114], [-3.989, 8.117, -7.076], [-0.009, 7.99, -7.022], [0.006, 1.97, -5.69], [-0.009, 5.965, -5.672], [-4.007, 6.049, -5.686], [-4.003, 10.081, -5.661], [-6.015, 6.015, -4.253], [2.005, 2.005, -4.253], [2.005, 6.015, -4.253], [-2.005, 6.015, -4.253], [-6.015, 8.019, -2.835], [2.005, 4.01, -2.835], [-2.005, 4.01, -2.835], [-2.005, 8.019, -2.835], [-4.01, 4.01, -1.418], [-4.01, 8.019, -1.418], [4.01, 4.01, -1.418], [0.0, 4.01, -1.418], [-4.01, 6.015, 0.0], [-4.01, 10.024, 0.0], [0.0, 2.005, 0.0], [0.0, 6.015, 0.0], [2.005, 6.015, 1.418], [-2.005, 6.015, 1.418], [-6.015, 6.015, 1.418], [2.005, 2.005, 1.418], [-2.005, 4.01, 2.835], [-2.005, 8.019, 2.835], [-6.015, 8.019, 2.835], [2.005, 4.01, 2.835], [4.01, 4.01, 4.253], [0.0, 4.01, 4.253], [0.0, 8.019, 4.253], [-4.01, 8.019, 4.253], [-0.001, 2.009, 5.667], [-0.024, 6.009, 5.654], [-4.02, 6.02, 5.693], [-3.981, 10.02, 5.669], [1.966, 5.974, 7.063], [2.035, 2.026, 7.068], [-2.007, 5.986, 7.103], [-6.013, 6.06, 7.147], [-1.966, 3.943, 8.499], [-1.976, 8.001, 8.53], [2.04, 4.008, 8.517], [-6.172, 8.116, 8.559], [-4.096, 8.118, 9.767], [0.057, 3.334, 9.794], [0.075, 7.903, 9.935], [-0.156, 0.77, 10.091], [-4.058, 6.069, 11.106], [-3.568, 9.894, 11.52], [0.287, 6.388, 11.939], [0.665, 3.99, 12.119], [3.703, 3.972, 12.462], [1.558, 1.708, 12.641], [-1.69, 3.556, 12.784], [-1.59, 9.373, 12.848], [-3.036, 7.122, 13.013], [-4.292, 9.153, 13.776], [-0.881, 6.916, 14.093], [-6.089, 7.428, 14.146], [-0.393, 2.152, 14.203], [-3.018, 4.916, 14.248], [1.784, 4.321, 14.334], [-4.041, 11.795, 15.69], [-1.46, 9.29, 15.659], [-0.635, 4.493, 15.702], [-3.422, 7.275, 15.71], [-6.084, 9.868, 15.76], [1.326, 6.493, 15.765], [-1.06, 6.872, 17.078], [-3.068, 4.878, 17.096], [-0.392, 2.164, 17.193], [-3.73, 9.535, 17.207], [-5.723, 7.53, 17.233], [1.598, 4.17, 17.273], [-3.354, 7.162, 18.571], [-0.761, 4.551, 18.56], [-6.077, 9.868, 18.621], [-1.35, 9.164, 18.557], [1.253, 6.564, 18.573], [-4.068, 11.88, 18.601], [-3.053, 4.852, 20.161], [-0.412, 2.21, 20.129], [-5.714, 7.508, 20.081], [-1.045, 6.855, 20.159], [1.593, 4.215, 20.13], [-3.71, 9.518, 20.078], [1.285, 6.527, 21.588], [-4.056, 11.868, 21.508], [-1.399, 9.206, 21.538], [-0.722, 4.521, 21.582], [-6.062, 9.86, 21.511], [-3.401, 7.204, 21.538], [-3.109, 4.905, 23.003], [-0.323, 2.118, 23.004], [-5.743, 7.542, 22.92], [-1.099, 6.908, 23.01], [1.681, 4.124, 22.997], [-3.741, 9.55, 22.92], [1.293, 6.52, 24.459], [-3.976, 11.789, 24.621], [-1.473, 9.286, 24.61], [-0.709, 4.507, 24.438], [-5.99, 9.787, 24.648], [-3.47, 7.295, 24.588]]}, "structure_relaxed_in_r2scan": {"lattice_angstrom": [[4.01, 4.01, 0.0], [-8.019, 8.019, 0.0], [-3.044, 3.509, 39.79]], "species": ["Nb", "Nb", "Nb", "Nb", "Nb", "Nb", "Pt", "Pt", "Pt", "Pt", "Pt", "Pt", "Pt", "Pt", "Ga", "Ga", "Pt", "Pt", "Ga", "Ga", "As", "As", "As", "As", "Ga", "Ga", "Ga", "Ga", "As", "As", "As", "As", "Ga", "Ga", "Ga", "Ga", "As", "As", "As", "As", "Ga", "Ga", "Ga", "Ga", "As", "As", "As", "As", "Ga", "Ga", "Ga", "Ga", "As", "As", "As", "As", "Ga", "Ga", "Ga", "Ga", "As", "As", "As", "As", "Ga", "Ga", "Ga", "Ga", "As", "As", "As", "As", "Ga", "Ga", "Ga", "Ga", "As", "As", "As", "Pt", "Pt", "Ga", "As", "Pt", "Ga", "Pt", "Pt", "Ga", "Pt", "Pt", "Ga", "Pt", "Pt", "Pt", "Pt", "Pt", "Pt", "Nb", "Nb", "Nb", "Nb", "Nb", "Nb", "Pt", "Pt", "Pt", "Pt", "Pt", "Pt", "Pt", "Pt", "Pt", "Pt", "Pt", "Pt", "Nb", "Nb", "Nb", "Nb", "Nb", "Nb", "Pt", "Pt", "Pt", "Pt", "Pt", "Pt", "Pt", "Pt", "Pt", "Pt", "Pt", "Pt"], "cartesian_positions_angstrom": [[-3.328, 8.681, -14.004], [-0.016, 1.375, -14.043], [-5.375, 6.693, -13.985], [2.002, 3.344, -14.005], [-2.672, 4.015, -13.698], [-0.686, 6.047, -13.668], [-5.695, 9.005, -12.568], [-1.148, 8.556, -12.368], [-0.154, 3.58, -12.407], [1.847, 5.555, -12.387], [-3.771, 11.084, -12.46], [-3.242, 6.558, -12.28], [-2.597, 4.045, -11.082], [-0.652, 6.094, -11.051], [0.136, 1.313, -11.167], [-3.512, 8.906, -11.096], [-5.469, 6.024, -10.084], [-5.737, 9.901, -10.065], [1.534, 5.772, -9.857], [-2.892, 6.122, -9.714], [-5.894, 7.955, -8.597], [-1.966, 8.153, -8.536], [2.021, 3.772, -8.52], [-2.071, 3.912, -8.452], [-7.957, 8.024, -7.162], [0.012, 3.958, -7.109], [-3.984, 8.121, -7.073], [-0.007, 7.99, -7.024], [-0.001, 1.977, -5.683], [-0.016, 5.966, -5.668], [-4.006, 6.046, -5.683], [-4.003, 10.083, -5.651], [-6.015, 6.015, -4.253], [2.005, 2.005, -4.253], [2.005, 6.015, -4.253], [-2.005, 6.015, -4.253], [-6.015, 8.019, -2.835], [2.005, 4.01, -2.835], [-2.005, 4.01, -2.835], [-2.005, 8.019, -2.835], [-4.01, 4.01, -1.418], [-4.01, 8.019, -1.418], [4.01, 4.01, -1.418], [0.0, 4.01, -1.418], [-4.01, 6.015, 0.0], [-4.01, 10.024, 0.0], [0.0, 2.005, 0.0], [0.0, 6.015, 0.0], [2.005, 6.015, 1.418], [-2.005, 6.015, 1.418], [-6.015, 6.015, 1.418], [2.005, 2.005, 1.418], [-2.005, 4.01, 2.835], [-2.005, 8.019, 2.835], [-6.015, 8.019, 2.835], [2.005, 4.01, 2.835], [4.01, 4.01, 4.253], [0.0, 4.01, 4.253], [0.0, 8.019, 4.253], [-4.01, 8.019, 4.253], [0.004, 2.013, 5.666], [-0.011, 6.012, 5.656], [-4.012, 6.022, 5.69], [-3.979, 10.026, 5.67], [1.98, 5.994, 7.069], [2.04, 2.052, 7.07], [-2.0, 5.989, 7.09], [-6.005, 6.063, 7.137], [-1.941, 3.969, 8.502], [-1.964, 8.009, 8.505], [2.046, 4.033, 8.542], [-6.15, 8.124, 8.535], [-4.072, 8.084, 9.747], [0.068, 3.32, 9.818], [0.073, 7.863, 9.907], [-0.092, 0.749, 10.072], [-4.019, 6.042, 11.085], [-3.478, 9.874, 11.524], [0.128, 6.299, 11.902], [0.434, 3.926, 12.217], [3.858, 3.96, 12.448], [1.642, 1.755, 12.686], [-1.888, 3.462, 12.787], [-1.532, 9.352, 12.89], [-3.03, 7.084, 13.018], [-4.223, 9.175, 13.798], [-0.93, 6.882, 14.189], [-5.997, 7.42, 14.232], [-0.424, 2.107, 14.159], [-3.101, 4.892, 14.282], [1.777, 4.276, 14.321], [-4.04, 11.799, 15.691], [-1.493, 9.271, 15.698], [-0.64, 4.472, 15.664], [-3.43, 7.263, 15.712], [-6.088, 9.866, 15.73], [1.341, 6.487, 15.771], [-1.054, 6.858, 17.054], [-3.061, 4.863, 17.072], [-0.372, 2.165, 17.188], [-3.742, 9.53, 17.221], [-5.723, 7.519, 17.227], [1.593, 4.182, 17.239], [-3.359, 7.157, 18.572], [-0.758, 4.548, 18.559], [-6.066, 9.871, 18.622], [-1.354, 9.148, 18.545], [1.25, 6.554, 18.575], [-4.072, 11.883, 18.59], [-3.065, 4.846, 20.127], [-0.406, 2.202, 20.102], [-5.719, 7.507, 20.056], [-1.045, 6.857, 20.145], [1.596, 4.209, 20.094], [-3.707, 9.516, 20.065], [1.287, 6.524, 21.556], [-4.06, 11.868, 21.49], [-1.394, 9.202, 21.522], [-0.716, 4.519, 21.542], [-6.062, 9.862, 21.495], [-3.402, 7.202, 21.523], [-3.092, 4.883, 22.975], [-0.341, 2.138, 22.975], [-5.746, 7.536, 22.901], [-1.083, 6.902, 22.99], [1.663, 4.133, 22.963], [-3.733, 9.552, 22.906], [1.3, 6.517, 24.408], [-3.994, 11.806, 24.546], [-1.46, 9.279, 24.549], [-0.705, 4.514, 24.397], [-6.006, 9.799, 24.572], [-3.463, 7.277, 24.503]]}}], "notes_on_the_results": {"notes": ["in cells 1 and 2 the two interfaces together are rich in the semiconductor's anions, as the search could choose among a face's endings and add atoms; a real contact with fewer to draw on could have another barrier", "in 2 of its 4 cells the two crystals have mixed, so the interface isn't abrupt: the barrier there is that of the mixed layer found, and not of the contact's own crystal and face, and the interface energy includes the heat of that reaction, as far as this thin cell and short search let it go", "the search could add or remove atoms at the chemical potentials given, as if from a reservoir, and the interface energy includes what that gained; had the two crystals been their only source, with pure elements left over, the same cells would give 1.69 J/m², or less if those elements reacted in turn", "the calculated gap is 0.2 to 0.4 eV narrower than the measured one"]}, "run_times": ["structure search with the learned potential PET-MAD, 8 runs (93 to 186 atoms): 517 to 1,101 s each on 16 vCPUs (AMD EPYC, Intel Xeon).", "r²SCAN relaxation in our DFT code (186 atoms): 132 s on 60 vCPUs (AMD EPYC).", "r²SCAN single point in our DFT code (186 atoms): 286 s on 60 vCPUs (AMD EPYC).", "r²SCAN relaxation in our DFT code, 3 runs (93 to 133 atoms): 139 to 443 s each on 16 vCPUs (AMD EPYC).", "r²SCAN single point in our DFT code, 3 runs (93 to 133 atoms): 153 to 876 s each on 16 vCPUs (AMD EPYC, Intel Xeon)."]}